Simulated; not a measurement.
{"formula": "InSn(BF4)F2", "space_group": "C2", "property": "Pockels effect", "method": {"name": "r²SCAN perturbation theory for χ⁽²⁾, the Raman tensors and the Born charges, and r²SCAN+rVV10 finite displacements for the vibrations at Γ, in a clamped cell at 0 K and at low optical frequency", "program": "The DFT code, with our own scripts for combining those by Veithen, Gonze and Ghosez's formula", "known_error": "In our tests of χ⁽²⁾, from which the electrons' part follows, on 17 crystals with gaps over 1.5 eV in r²SCAN, a main entry was typically 15% from the one measured with infrared light and at worst 3 times it, in NaNO₂, and small entries were far rougher."}, "notes": ["The electrons' response keeps r²SCAN's own gap, which is about 3.3 eV on its k-mesh, though a mesh can miss the band edges. The electrons' part of r doesn't rest on the vibrations, and is given for its own best directions.", "Here x lies along a, and z is normal to a and b.", "Where a cation has a lone pair, as Pb, Bi and Sn can, r²SCAN can greatly overstate the polar distortion, as it did in PbTiO₃ and Sn₂P₂S₆.", "The values leave out spin–orbit coupling.", "The remaining notes are on the crystal's structure and ground state.", "The gap of a halide in r²SCAN+rVV10 is typically 25 to 35% too narrow, by our tests."], "caution": "The crystal's structure or ground state is in some doubt; see the notes after the results.", "structure": {"cell": {"a": 6.733, "b": 13.036, "c": 5.359, "beta": 132.34}, "sites": [["In", "2a", 0, 0, 0], ["Sn", "2b", 0, 0.7475, 0.5], ["B", "2b", 0, 0.2587, 0.5], ["F", "4c", -0.0763, 0.3192, 0.2341], ["F", "4c", 0.2184, 0.6313, 0.8378], ["F", "4c", 0.2159, 0.195, 0.6059]], "relaxed_in": "r²SCAN+rVV10", "starting_structure": "a calculated one from the Alexandria database"}, "values": {"largest_r_pm_per_V": null, "largest_n3r_pm_per_V": null, "largest_n3r_over_the_permittivity_along_the_field_pm_per_V": null, "largest_electrons_part_pm_per_V": 2.08, "refractive_indices_for_light_polarised": {"at θ = 6° from z and φ = 0° from x": 1.569, "at θ = 84° from z and φ = 180° from x": 1.573, "along b": 1.629}}, "ground_state": {"method": "r²SCAN+rVV10", "program": "dft", "energy_above_hull_meV_per_atom": 79, "magnetic_order": "none"}, "notes_on_the_results": {"notes": ["No r is given. A vibration at Γ is imaginary, at 31i cm⁻¹, so in r²SCAN+rVV10 the crystal would distort, unless zero-point motion or heat holds it. The ions' response is given only at a minimum. That vibration's kinetic energy is 61% In and 30% F. Moving the atoms along the vibration at 31i cm⁻¹ would lower the space group to P1.", "The remaining notes are on the crystal's structure and ground state.", "The crystal's relaxation moved far from the starting structure."]}, "run_times": {"this_property": ["r²SCAN DFPT Raman tensors and χ⁽²⁾ with their ground state (9 atoms, 3×3×3 k-mesh, 96-point k-mesh for the density and further k-points of its own for the field's response): 1.8 min on 16 vCPUs (Intel Xeon).", "r²SCAN+rVV10 finite-difference Γ-point phonons with their ground state (9 atoms, 63 k-points): 79 s on 16 vCPUs (Intel Xeon).", "r²SCAN DFPT permittivity and Born charges with their ground state (9 atoms, 63 k-points, further k-points of its own for the field's response): 11 s on 16 vCPUs (Intel Xeon).", "Together these used 52 vCPU-minutes."]}}